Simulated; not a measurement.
{"formula": "Rb3Sc3ZrSe8", "space_group": "R-3m", "property": "band gap", "method": {"name": "HSE06, without phonons or spin–orbit coupling, but for the values that name the coupling", "program": "dft", "known_error": "In our tests on 150 semiconductors to which it gave 1 to 4 eV, HSE06 missed the measured gap by 0.3 eV on average, and was up to about 1 eV too narrow in ionic ones."}, "notes": ["The change that spin–orbit coupling makes to the gap is from HSE06 made self-consistent with it.", "In our tests on 16 gaps under 4 eV, HSE06 with the coupling was 0.2 eV narrower than measured on average, and it can be 1 eV narrower in an ionic crystal."], "structure": {"cell": {"a": 7.844, "c": 24.005}, "sites": [["Rb", "9d", 0.5, 0, 0.5], ["Sc", "9e", 0.5, 0, 0], ["Zr", "3a", 0, 0, 0], ["Se", "6c", 0, 0, 0.2711], ["Se", "18h", 0.1665, 0.8335, 0.0627]], "relaxed_in": "r²SCAN+rVV10", "starting_structure": "a calculated one from the Alexandria database"}, "values": {"band_gap_eV": 1.85, "gap_type": "direct", "valence_top_at": "Γ", "conduction_bottom_at": "Γ", "least_direct_gap_eV": 1.85, "band_gap_with_spin_orbit_eV": 1.69, "least_direct_gap_with_spin_orbit_eV": 1.69}, "ground_state": {"method": "r²SCAN+rVV10", "program": "dft", "energy_above_hull_meV_per_atom": 1, "band_gap_eV": 1.35, "magnetic_order": "none"}, "run_times": {"this_property": ["HSE06 single point with band energies, 2 runs (15 atoms, bands at 2 k-points): 29 s (16 k-points) and 83 s (50 k-points) on 16 vCPUs (Intel Xeon).", "r²SCAN+SOC single point with band energies (15 atoms, 16 k-points, with a search for the band edges over many further k-points): 14 s on 16 vCPUs (AMD EPYC).", "HSE06+SOC single point (15 atoms, 16 k-points): 2.6 min on 16 vCPUs (Intel Xeon).", "r²SCAN single point, 2 runs (15 atoms): 13 s (25 k-points) and 19 s (108 k-points) on 4 vCPUs (Intel Xeon).", "r²SCAN single point with band energies (15 atoms, 25 k-points, bands at 38 k-points): 9 s on 16 vCPUs (Intel Xeon).", "r²SCAN single point with band energies (15 atoms, 25 k-points, bands at 3 k-points): 13 s on 4 vCPUs (Intel Xeon).", "Together these used 80 vCPU-minutes."]}}